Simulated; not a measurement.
{"series": "Core levels of the products of the adsorption of CF2 on bare silicides and aluminides", "what_changes": "the compound", "about": "These values are gathered from the members' own records, and the series may have further members that aren't given here. A pair of members is compared in the methods that have both. The methods disagree on it if two put it in opposite orders, each by more than any stated margin, and it's otherwise too close to tell if one is within that margin. Signs are counted likewise. A percentage is null where the mean size is within the margin. Agreement between methods doesn't show that they're right.", "quantities": [{"quantity": "F 1s binding energy from the Fermi level, in eV", "methods_and_checks": ["Plane-wave PAW DFT in VASP 6.6.1, as the difference of total energies with and without a core hole, corrected on a surface for the hole's periodic images. Each functional takes the same structure, which r²SCAN+rVV10 in our DFT code relaxed, mostly from a learned potential's proposal. Each element's binding energies are tied to one measured line, so the functionals' agreement on their size shows little, and it's their changes between members that test them. The runs have a frozen core, and on our test molecules r²SCAN's 2p shifts of Al, Si, P and S were on average 6 to 7% larger than all-electron PySCF's, by up to 0.6 eV, and some metals' were off by as large a share or more. A small shift whose initial- and final-state parts nearly cancel can be off by a larger one. A member with unlike atoms of an element gives the sort that its note names. Unless the quantity names an element, that atom can be of another element from one member to the next, as the one that binds comes first. Outside metals each face has its own zero, its vacuum level, so a change of binding energy between faces includes that of their potentials, and spectra wouldn't show it as it stands. Members can differ in their site and coverage, and their own records have the known errors."], "members": [{"member": "bare C54-TiSi₂(001)", "note": "1s of F, bonded to Ti of the surface; its sort is unchecked against measurements", "r²SCAN": 683.78, "RPBE": 683.74, "PBEsol": 683.83}, {"member": "bare CoSi₂(111), ending in a Si–Co–Si trilayer", "note": "1s of F, bonded to Si of the surface; its sort is unchecked against measurements", "r²SCAN": 685.11, "RPBE": 685.09, "PBEsol": 685.15}, {"member": "bare NiSi(010), in the setting Pnma, whose b is the shortest axis", "note": "1s of F, bonded to Si of the surface; its sort is unchecked against measurements", "r²SCAN": 684.96, "RPBE": 684.91, "PBEsol": 684.98}, {"member": "bare NiAl(110)", "note": "1s of F, bonded to 2 Al of the surface; its sort is unchecked against measurements", "r²SCAN": 684.82, "RPBE": 684.77, "PBEsol": 684.87}, {"member": "bare RuAl(110)", "note": "1s of F, bonded to Al of the surface; its sort is unchecked against measurements", "r²SCAN": 684.19, "RPBE": 684.14, "PBEsol": 684.24}], "agreement": {"margin": 0.1, "all methods": {"on_each_member's_sign": {"agree": 5, "disagree": 0}, "on_each_pair's_order": {"agree": 10, "disagree": 0}}, "RPBE against r²SCAN": {"on_each_member's_sign": {"agree": 5, "disagree": 0}, "on_each_pair's_order": {"agree": 10, "disagree": 0}, "mean_difference": -0.042, "mean_absolute_difference_as_percent_of_the_mean_size": 0.0, "mean_absolute_difference_in_changes_between_members_as_percent_of_their_mean_size": 2.0}, "PBEsol against r²SCAN": {"on_each_member's_sign": {"agree": 5, "disagree": 0}, "on_each_pair's_order": {"agree": 10, "disagree": 0}, "mean_difference": 0.042, "mean_absolute_difference_as_percent_of_the_mean_size": 0.0, "mean_absolute_difference_in_changes_between_members_as_percent_of_their_mean_size": 2.0}}}, {"quantity": "shift from free CF2's F bonded to C, in eV", "methods_and_checks": ["Plane-wave PAW DFT in VASP 6.6.1, as the difference of total energies with and without a core hole, corrected on a surface for the hole's periodic images. Each functional takes the same structure, which r²SCAN+rVV10 in our DFT code relaxed, mostly from a learned potential's proposal. Each element's binding energies are tied to one measured line, so the functionals' agreement on their size shows little, and it's their changes between members that test them. The runs have a frozen core, and on our test molecules r²SCAN's 2p shifts of Al, Si, P and S were on average 6 to 7% larger than all-electron PySCF's, by up to 0.6 eV, and some metals' were off by as large a share or more. A small shift whose initial- and final-state parts nearly cancel can be off by a larger one. A member with unlike atoms of an element gives the sort that its note names. Unless the quantity names an element, that atom can be of another element from one member to the next, as the one that binds comes first. Outside metals each face has its own zero, its vacuum level, so a change of binding energy between faces includes that of their potentials, and spectra wouldn't show it as it stands. Members can differ in their site and coverage, and their own records have the known errors."], "members": [{"member": "bare C54-TiSi₂(001)", "note": "1s of F, bonded to Ti of the surface; counted from free CF2's F bonded to C; its sort is unchecked against measurements", "r²SCAN": -7.95, "RPBE": -7.95, "PBEsol": -7.85}, {"member": "bare CoSi₂(111), ending in a Si–Co–Si trilayer", "note": "1s of F, bonded to Si of the surface; counted from free CF2's F bonded to C; its sort is unchecked against measurements", "r²SCAN": -5.08, "RPBE": -5.2, "PBEsol": -5.18}, {"member": "bare NiSi(010), in the setting Pnma, whose b is the shortest axis", "note": "1s of F, bonded to Si of the surface; counted from free CF2's F bonded to C; its sort is unchecked against measurements", "r²SCAN": -5.81, "RPBE": -5.9, "PBEsol": -5.82}, {"member": "bare NiAl(110)", "note": "1s of F, bonded to 2 Al of the surface; counted from free CF2's F bonded to C; its sort is unchecked against measurements", "r²SCAN": -5.84, "RPBE": -5.96, "PBEsol": -5.85}, {"member": "bare RuAl(110)", "note": "1s of F, bonded to Al of the surface; counted from free CF2's F bonded to C; its sort is unchecked against measurements", "r²SCAN": -6.55, "RPBE": -6.63, "PBEsol": -6.49}], "agreement": {"margin": 0.1, "all methods": {"on_each_member's_sign": {"agree": 5, "disagree": 0}, "on_each_pair's_order": {"agree": 9, "disagree": 0, "too_close_to_tell": 1}}, "RPBE against r²SCAN": {"on_each_member's_sign": {"agree": 5, "disagree": 0}, "on_each_pair's_order": {"agree": 9, "disagree": 0, "too_close_to_tell": 1}, "mean_difference": -0.082, "mean_absolute_difference_as_percent_of_the_mean_size": 1.3, "mean_absolute_difference_in_changes_between_members_as_percent_of_their_mean_size": 4.3}, "PBEsol against r²SCAN": {"on_each_member's_sign": {"agree": 5, "disagree": 0}, "on_each_pair's_order": {"agree": 9, "disagree": 0, "too_close_to_tell": 1}, "mean_difference": 0.008, "mean_absolute_difference_as_percent_of_the_mean_size": 0.9, "mean_absolute_difference_in_changes_between_members_as_percent_of_their_mean_size": 7.3}}}, {"quantity": "C 1s binding energy from the Fermi level, in eV", "methods_and_checks": ["Plane-wave PAW DFT in VASP 6.6.1, as the difference of total energies with and without a core hole, corrected on a surface for the hole's periodic images. Each functional takes the same structure, which r²SCAN+rVV10 in our DFT code relaxed, mostly from a learned potential's proposal. Each element's binding energies are tied to one measured line, so the functionals' agreement on their size shows little, and it's their changes between members that test them. The runs have a frozen core, and on our test molecules r²SCAN's 2p shifts of Al, Si, P and S were on average 6 to 7% larger than all-electron PySCF's, by up to 0.6 eV, and some metals' were off by as large a share or more. A small shift whose initial- and final-state parts nearly cancel can be off by a larger one. A member with unlike atoms of an element gives the sort that its note names. Unless the quantity names an element, that atom can be of another element from one member to the next, as the one that binds comes first. Outside metals each face has its own zero, its vacuum level, so a change of binding energy between faces includes that of their potentials, and spectra wouldn't show it as it stands. Members can differ in their site and coverage, and their own records have the known errors."], "members": [{"member": "bare C54-TiSi₂(001)", "note": "1s of C in CF, bonded to F, and to 2 Si and 2 Ti of the surface; its sort is unchecked against measurements", "r²SCAN": 284.72, "RPBE": 284.73, "PBEsol": 284.94}, {"member": "bare CoSi₂(111), ending in a Si–Co–Si trilayer", "note": "1s of C in CF, bonded to F, and to 2 Si and 2 Co of the surface; its sort is unchecked against measurements", "r²SCAN": 284.62, "RPBE": 284.69, "PBEsol": 284.9}, {"member": "bare NiSi(010), in the setting Pnma, whose b is the shortest axis", "note": "1s of C in CF, bonded to F, and to 2 Si and Ni of the surface; its sort is unchecked against measurements", "r²SCAN": 284.29, "RPBE": 284.35, "PBEsol": 284.57}, {"member": "bare NiAl(110)", "note": "1s of C in CF, bonded to F, and to 2 Ni and 2 Al of the surface; its sort is unchecked against measurements", "r²SCAN": 284.39, "RPBE": 284.48, "PBEsol": 284.71}, {"member": "bare RuAl(110)", "note": "1s of C in CF, bonded to F, and to 2 Ru of the surface; its sort is unchecked against measurements", "r²SCAN": 285.46, "RPBE": 285.46, "PBEsol": 285.66}], "agreement": {"margin": 0.1, "all methods": {"on_each_member's_sign": {"agree": 5, "disagree": 0}, "on_each_pair's_order": {"agree": 8, "disagree": 0, "too_close_to_tell": 2}}, "RPBE against r²SCAN": {"on_each_member's_sign": {"agree": 5, "disagree": 0}, "on_each_pair's_order": {"agree": 8, "disagree": 0, "too_close_to_tell": 2}, "mean_difference": 0.046, "mean_absolute_difference_as_percent_of_the_mean_size": 0.0, "mean_absolute_difference_in_changes_between_members_as_percent_of_their_mean_size": 9.0}, "PBEsol against r²SCAN": {"on_each_member's_sign": {"agree": 5, "disagree": 0}, "on_each_pair's_order": {"agree": 8, "disagree": 0, "too_close_to_tell": 2}, "mean_difference": 0.26, "mean_absolute_difference_as_percent_of_the_mean_size": 0.1, "mean_absolute_difference_in_changes_between_members_as_percent_of_their_mean_size": 11.2}}}, {"quantity": "shift from free CF2's C bonded to 2 F, in eV", "methods_and_checks": ["Plane-wave PAW DFT in VASP 6.6.1, as the difference of total energies with and without a core hole, corrected on a surface for the hole's periodic images. Each functional takes the same structure, which r²SCAN+rVV10 in our DFT code relaxed, mostly from a learned potential's proposal. Each element's binding energies are tied to one measured line, so the functionals' agreement on their size shows little, and it's their changes between members that test them. The runs have a frozen core, and on our test molecules r²SCAN's 2p shifts of Al, Si, P and S were on average 6 to 7% larger than all-electron PySCF's, by up to 0.6 eV, and some metals' were off by as large a share or more. A small shift whose initial- and final-state parts nearly cancel can be off by a larger one. A member with unlike atoms of an element gives the sort that its note names. Unless the quantity names an element, that atom can be of another element from one member to the next, as the one that binds comes first. Outside metals each face has its own zero, its vacuum level, so a change of binding energy between faces includes that of their potentials, and spectra wouldn't show it as it stands. Members can differ in their site and coverage, and their own records have the known errors."], "members": [{"member": "bare C54-TiSi₂(001)", "note": "1s of C in CF, bonded to F, and to 2 Si and 2 Ti of the surface; counted from free CF2's C bonded to 2 F; its sort is unchecked against measurements", "r²SCAN": -9.72, "RPBE": -9.48, "PBEsol": -9.33}, {"member": "bare CoSi₂(111), ending in a Si–Co–Si trilayer", "note": "1s of C in CF, bonded to F, and to 2 Si and 2 Co of the surface; counted from free CF2's C bonded to 2 F; its sort is unchecked against measurements", "r²SCAN": -8.29, "RPBE": -8.13, "PBEsol": -8.02}, {"member": "bare NiSi(010), in the setting Pnma, whose b is the shortest axis", "note": "1s of C in CF, bonded to F, and to 2 Si and Ni of the surface; counted from free CF2's C bonded to 2 F; its sort is unchecked against measurements", "r²SCAN": -9.19, "RPBE": -8.98, "PBEsol": -8.81}, {"member": "bare NiAl(110)", "note": "1s of C in CF, bonded to F, and to 2 Ni and 2 Al of the surface; counted from free CF2's C bonded to 2 F; its sort is unchecked against measurements", "r²SCAN": -8.98, "RPBE": -8.78, "PBEsol": -8.59}, {"member": "bare RuAl(110)", "note": "1s of C in CF, bonded to F, and to 2 Ru of the surface; counted from free CF2's C bonded to 2 F; its sort is unchecked against measurements", "r²SCAN": -7.99, "RPBE": -7.83, "PBEsol": -7.66}], "agreement": {"margin": 0.1, "all methods": {"on_each_member's_sign": {"agree": 5, "disagree": 0}, "on_each_pair's_order": {"agree": 10, "disagree": 0}}, "RPBE against r²SCAN": {"on_each_member's_sign": {"agree": 5, "disagree": 0}, "on_each_pair's_order": {"agree": 10, "disagree": 0}, "mean_difference": 0.194, "mean_absolute_difference_as_percent_of_the_mean_size": 2.2, "mean_absolute_difference_in_changes_between_members_as_percent_of_their_mean_size": 4.8}, "PBEsol against r²SCAN": {"on_each_member's_sign": {"agree": 5, "disagree": 0}, "on_each_pair's_order": {"agree": 10, "disagree": 0}, "mean_difference": 0.352, "mean_absolute_difference_as_percent_of_the_mean_size": 4.0, "mean_absolute_difference_in_changes_between_members_as_percent_of_their_mean_size": 6.9}}}, {"quantity": "shift from the substrate's own line, of a surface atom that the species has changed, in eV", "methods_and_checks": ["Plane-wave PAW DFT in VASP 6.6.1, as the difference of total energies with and without a core hole, corrected on a surface for the hole's periodic images. Each functional takes the same structure, which r²SCAN+rVV10 in our DFT code relaxed, mostly from a learned potential's proposal. Each element's binding energies are tied to one measured line, so the functionals' agreement on their size shows little, and it's their changes between members that test them. The runs have a frozen core, and on our test molecules r²SCAN's 2p shifts of Al, Si, P and S were on average 6 to 7% larger than all-electron PySCF's, by up to 0.6 eV, and some metals' were off by as large a share or more. A small shift whose initial- and final-state parts nearly cancel can be off by a larger one. A member with unlike atoms of an element gives the sort that its note names. Unless the quantity names an element, that atom can be of another element from one member to the next, as the one that binds comes first. Outside metals each face has its own zero, its vacuum level, so a change of binding energy between faces includes that of their potentials, and spectra wouldn't show it as it stands. Members can differ in their site and coverage, and their own records have the known errors."], "members": [{"member": "bare C54-TiSi₂(001)", "note": "2p3/2 of surface Ti bonded to 8 Si, and to F of the species; its sort is unchecked against measurements", "r²SCAN": 1.22, "RPBE": 1.14, "PBEsol": 1.13}, {"member": "bare CoSi₂(111), ending in a Si–Co–Si trilayer", "note": "2p3/2 of surface Si bonded to 2 Co and Si, and to F and C of the species; its sort is unchecked against measurements", "r²SCAN": 0.64, "RPBE": 0.56, "PBEsol": 0.54}, {"member": "bare NiSi(010), in the setting Pnma, whose b is the shortest axis", "note": "2p3/2 of surface Ni bonded to 4 Si, and to C of the species; its sort is unchecked against measurements", "r²SCAN": -0.72, "RPBE": -0.69, "PBEsol": -0.69}, {"member": "bare NiAl(110)", "note": "2p3/2 of surface Ni bonded to 6 Al and 3 Ni, and to C of the species; its sort is unchecked against measurements", "r²SCAN": -0.04, "RPBE": -0.05, "PBEsol": -0.06}, {"member": "bare RuAl(110)", "note": "3d5/2 of surface Ru bonded to 6 Al and 4 Ru, and to C of the species; its sort is unchecked against measurements", "r²SCAN": 0.46, "RPBE": 0.42, "PBEsol": 0.41}], "agreement": {"margin": 0.1, "all methods": {"on_each_member's_sign": {"agree": 4, "disagree": 0, "too_close_to_tell": 1}, "on_each_pair's_order": {"agree": 10, "disagree": 0}}, "RPBE against r²SCAN": {"on_each_member's_sign": {"agree": 4, "disagree": 0, "too_close_to_tell": 1}, "on_each_pair's_order": {"agree": 10, "disagree": 0}, "mean_difference": -0.036, "mean_absolute_difference_as_percent_of_the_mean_size": 7.8, "mean_absolute_difference_in_changes_between_members_as_percent_of_their_mean_size": 6.4}, "PBEsol against r²SCAN": {"on_each_member's_sign": {"agree": 4, "disagree": 0, "too_close_to_tell": 1}, "on_each_pair's_order": {"agree": 10, "disagree": 0}, "mean_difference": -0.046, "mean_absolute_difference_as_percent_of_the_mean_size": 9.4, "mean_absolute_difference_in_changes_between_members_as_percent_of_their_mean_size": 7.2}}}]}